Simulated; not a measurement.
{"material": "amorphous SiO₂/largely crystalline HfO₂ with an oxide layer of 50% Ca and 50% Zr", "family": "dipole layers between amorphous silica and largely crystalline hafnia", "design": {"dopant": "Zr", "codopant": "Ca", "share": 50}, "added_cations_1e14_per_cm2": {"Ca": 3.63, "Zr": 3.63}, "method": "Learned potentials made this structure. NEP89 quenched the two films, and PET-MAD relaxed them, and then, with every mass set to 25 u, melted the middle of the stack at 5000 K, held it at 3200 K for 4.5 ps, cooled it to 1400 K in 9 ps and then to 100 K, and relaxed it. r²SCAN at 500 eV (PAW, Γ point, dipole correction) then relaxed it for up to 12 steps, towards 0.12 eV/Å. Atoms tagged 0 stayed where the potentials put them, and those tagged 2 moved as one body. The undoped stacks' and crystalline oxides' values were calculated beforehand in the DFT code, with the same PAW files. A threshold shift is the vacuum step of a blank, which is the same stack with a layer of HfO₂, less this stack's.", "check_against_measurements": "This method missed its check: for six elements, differences between mean shifts were 0.32 V off, where 0.25 was allowed and predicting no change gives 0.44. That supports a large change's direction, and not its size. The other quantities are unchecked. No measured shift was compared for Ca. No measured shift was compared for Zr.", "limits": "There is no silicon channel, gate metal or fixed charge, and the layer was put at the interface by hand. The potentials have no explicit long-range electrostatics. PET-MAD's energies favour large dipoles more than r²SCAN's do, so it probably exaggerates differences between layers. The slab's free faces can set its gap. The melt's height is fixed by an assumed volume for each oxide, which the added thickness mostly repeats.", "note": "This is one small glass. Its step scatters from glass to glass by 0.6 to 1.2 V, depending on the layer, so only the mean of many is a prediction. A state's shares are as the DFT code divides it among the atoms, and another division would give other shares.", "zero_of_the_shifts": "The blank only adds HfO₂ to HfO₂, which should shift nothing, yet its vacuum step lies 0.26 ± 0.05 V from that of the stack with no layer, for an unknown cause. So the zero of these shifts is unsure by about that much, and those from the blank were mostly more negative than the measured ones.", "threshold_shift_of_all_cells_V": {"mean": -0.482, "standard_error": 0.075, "cells": 127, "mean_from_the_stack_with_no_layer": -0.213}, "r2SCAN": {"vacuum_step_hafnia_less_silica_eV": -0.744, "slab_gap_eV": 3.952, "highest_filled_state_shares": {"O": 0.94, "Si": 0.0, "Hf": 0.03, "Ca": 0.0, "Zr": 0.02}, "lowest_empty_state_shares": {"O": 0.43, "Si": 0.0, "Hf": 0.54, "Ca": 0.0, "Zr": 0.03}, "threshold_shift_V": 0.29, "largest_force_left_eV_per_angstrom": 0.097, "dopants": {"Ca": {"effective_coordination_number": 5.24, "oxygen_bond_angstrom": 2.388, "share_of_its_oxygens_on_Si": 0.65, "share_of_its_oxygens_on_Hf": 0.41}, "Zr": {"effective_coordination_number": 5.6, "oxygen_bond_angstrom": 2.093, "share_of_its_oxygens_on_Si": 0.35, "share_of_its_oxygens_on_Hf": 0.65}}, "Si_O_Si_bridges": 40, "oxygens_on_one_Si": 16, "O_O_bonds": 0}, "structure_from_the_learned_potentials": {"cell_angstrom": [10.5, 10.5, 29.0], "elements": "O O Si Si Si O O O Si O O Si O O Si O Si O Si Si O O O O O Si O Si O O O O Si O Si Si O O Si O O O O Si O O O O O O Si O O Si O O O O O O Si O Si O Si Si O O O Si Si O O O O O O O Hf O O Hf O Hf O Hf Hf O Hf O Hf Hf O O Hf O O O Hf O O O O O O Hf O O Hf O O Hf O O Hf O Hf O Hf O Hf Hf Hf O Hf O Hf O O O Hf O O O O O O O O O Hf O O Hf O Ca O Zr Zr O Ca O Zr Ca O O Zr O O Ca O O O O", "tags": "11100011100110011011101000011110000000100010011110101111001111101011100022111121112122111221121122212221122111211111211112212211121212112211111211111111111111111111", "positions_angstrom": [[2.809, 9.562, 9.846], [0.843, 0.643, 10.202], [1.971, 5.902, 11.154], [5.177, 0.056, 6.809], [10.236, 8.836, 7.195], [8.065, 0.122, 8.509], [3.529, 1.546, 10.205], [2.829, 4.579, 11.634], [4.769, 9.611, 15.06], [1.141, 4.42, 7.589], [4.697, 5.555, 5.629], [2.283, 4.785, 13.21], [8.107, 9.441, 14.018], [2.021, 5.082, 5.224], [1.091, 3.98, 6.023], [0.588, 8.626, 11.07], [2.23, 8.747, 11.124], [6.965, 6.523, 6.772], [10.264, 9.871, 10.264], [4.924, 4.747, 9.464], [1.204, 5.957, 9.696], [5.476, 10.496, 8.372], [8.025, 6.792, 9.15], [4.266, 1.364, 6.41], [8.49, 2.088, 6.78], [3.159, 6.142, 5.755], [2.283, 10.496, 5.439], [6.686, 10.298, 9.418], [1.078, 5.829, 12.551], [3.454, 5.654, 13.9], [5.362, 3.465, 10.383], [9.384, 10.019, 6.399], [2.674, 8.983, 5.953], [4.204, 9.258, 6.53], [2.622, 1.268, 6.423], [8.585, 3.684, 6.436], [8.774, 4.814, 7.616], [2.877, 6.382, 7.342], [2.36, 0.621, 9.556], [6.706, 0.15, 6.203], [2.934, 7.616, 5.071], [1.292, 8.655, 6.784], [0.872, 0.119, 14.482], [8.154, 0.487, 6.93], [1.854, 2.555, 5.844], [9.352, 7.672, 15.401], [3.334, 4.768, 9.19], [5.609, 6.086, 10.155], [6.362, 5.164, 14.203], [9.471, 7.399, 7.003], [4.94, 1.945, 10.955], [7.084, 4.106, 5.845], [7.502, 6.89, 11.652], [0.834, 0.35, 16.139], [6.533, 8.764, 9.969], [8.95, 10.036, 11.147], [10.009, 3.853, 5.59], [5.543, 4.683, 7.992], [1.526, 8.03, 14.469], [6.912, 7.433, 15.512], [8.014, 8.666, 15.397], [1.937, 3.483, 14.058], [1.985, 9.504, 14.027], [2.164, 1.002, 7.982], [6.867, 7.188, 10.217], [2.068, 5.464, 8.405], [2.455, 9.59, 12.476], [6.237, 0.883, 10.585], [4.706, 9.478, 16.719], [8.352, 6.4, 7.635], [6.032, 5.204, 6.519], [10.206, 9.215, 8.776], [9.41, 3.392, 22.285], [1.904, 10.252, 21.666], [9.882, 1.829, 20.242], [7.731, 3.015, 12.41], [7.874, 9.446, 16.866], [8.846, 5.531, 13.394], [3.347, 8.652, 22.114], [10.007, 7.001, 18.195], [7.366, 4.859, 16.8], [8.852, 8.647, 18.704], [9.989, 8.736, 23.929], [5.673, 3.618, 20.712], [1.935, 1.657, 23.591], [3.116, 1.616, 21.928], [8.171, 5.844, 15.2], [5.064, 5.68, 21.064], [6.002, 3.571, 17.503], [4.164, 3.434, 22.081], [8.721, 1.473, 22.08], [0.698, 0.089, 19.997], [0.064, 8.669, 19.956], [6.845, 4.808, 22.825], [6.028, 0.086, 20.85], [2.037, 3.434, 18.129], [9.801, 7.086, 22.044], [7.247, 7.799, 23.856], [5.972, 6.672, 22.904], [7.155, 0.777, 19.036], [9.915, 10.227, 21.789], [1.54, 3.608, 21.791], [2.016, 8.704, 23.745], [6.889, 2.1, 21.395], [4.61, 6.781, 18.676], [0.661, 6.978, 23.504], [1.758, 6.868, 21.806], [1.964, 1.852, 20.149], [6.037, 7.407, 19.911], [2.233, 5.194, 19.937], [1.927, 5.083, 23.814], [3.164, 1.733, 18.375], [9.748, 10.469, 18.559], [5.887, 0.284, 15.037], [6.226, 0.291, 17.27], [4.559, 3.804, 18.955], [8.754, 5.296, 22.046], [7.544, 6.967, 18.63], [8.888, 1.714, 18.164], [1.946, 7.203, 18.164], [0.994, 6.936, 19.897], [3.058, 5.228, 22.105], [0.547, 3.44, 23.485], [5.355, 9.346, 19.156], [8.417, 8.595, 22.451], [9.931, 1.475, 23.773], [3.563, 8.541, 18.212], [9.957, 5.231, 20.19], [4.648, 4.673, 16.456], [7.414, 10.389, 22.449], [0.823, 3.581, 19.795], [9.951, 5.266, 23.826], [7.726, 9.002, 20.316], [5.431, 8.444, 21.667], [7.448, 6.803, 21.408], [2.458, 10.346, 18.741], [3.977, 6.819, 23.166], [4.342, 0.076, 22.352], [4.891, 8.293, 14.18], [2.937, 8.202, 20.227], [8.776, 5.295, 18.235], [4.597, 1.539, 20.195], [7.192, 4.048, 19.246], [0.723, 10.325, 23.379], [4.821, 1.787, 17.215], [0.736, 3.474, 16.097], [2.863, 7.269, 11.151], [4.81, 6.447, 15.03], [3.238, 5.384, 17.818], [9.762, 5.337, 16.337], [7.383, 0.809, 12.785], [9.865, 3.497, 18.252], [0.832, 7.204, 16.266], [9.322, 7.971, 12.614], [10.067, 1.352, 16.472], [4.878, 1.89, 12.54], [7.245, 4.802, 12.448], [7.338, 2.057, 16.877], [0.887, 9.332, 16.739], [3.693, 2.008, 14.448], [2.112, 1.35, 16.528], [1.8, 5.432, 16.368], [3.632, 7.21, 16.468], [3.308, 10.231, 14.7]]}, "structure_after_r2SCAN": {"cell_angstrom": [10.5, 10.5, 29.0], "elements": "O O Si Si Si O O O Si O O Si O O Si O Si O Si Si O O O O O Si O Si O O O O Si O Si Si O O Si O O O O Si O O O O O O Si O O Si O O O O O O Si O Si O Si Si O O O Si Si O O O O O O O Hf O O Hf O Hf O Hf Hf O Hf O Hf Hf O O Hf O O O Hf O O O O O O Hf O O Hf O O Hf O O Hf O Hf O Hf O Hf Hf Hf O Hf O Hf O O O Hf O O O O O O O O O Hf O O Hf O Ca O Zr Zr O Ca O Zr Ca O O Zr O O Ca O O O O", "tags": "11100011100110011011101000011110000000100010011110101111001111101011100022111121112122111221121122212221122111211111211112212211121212112211111211111111111111111111", "positions_angstrom": [[2.856, 9.664, 9.807], [0.872, 0.739, 10.17], [2.204, 6.022, 11.179], [5.177, 0.056, 6.809], [10.236, 8.836, 7.195], [8.065, 0.122, 8.509], [3.567, 1.627, 10.232], [3.235, 4.814, 11.63], [5.238, 9.988, 15.024], [1.141, 4.42, 7.589], [4.697, 5.555, 5.629], [2.82, 5.063, 13.246], [8.456, 9.719, 14.001], [2.021, 5.082, 5.224], [1.091, 3.98, 6.023], [0.688, 8.765, 11.089], [2.334, 8.885, 11.124], [6.965, 6.523, 6.772], [10.332, 9.95, 10.224], [4.911, 4.774, 9.454], [1.32, 5.982, 9.773], [5.476, 10.496, 8.372], [8.012, 6.803, 9.146], [4.266, 1.364, 6.41], [8.49, 2.088, 6.78], [3.159, 6.142, 5.755], [2.283, 10.496, 5.439], [6.692, 10.324, 9.413], [1.496, 5.972, 12.674], [4.022, 5.954, 13.849], [5.429, 3.494, 10.31], [9.384, 10.019, 6.399], [2.674, 8.983, 5.953], [4.204, 9.258, 6.53], [2.622, 1.268, 6.423], [8.585, 3.684, 6.436], [8.774, 4.814, 7.616], [2.877, 6.382, 7.342], [2.404, 0.713, 9.559], [6.706, 0.15, 6.203], [2.934, 7.616, 5.071], [1.292, 8.655, 6.784], [1.322, 0.409, 14.542], [8.154, 0.487, 6.93], [1.854, 2.555, 5.844], [9.843, 8.024, 15.397], [3.326, 4.7, 9.135], [5.532, 6.185, 10.047], [6.894, 5.4, 14.33], [9.471, 7.399, 7.003], [5.014, 2.022, 10.934], [7.084, 4.106, 5.845], [7.46, 6.929, 11.622], [1.311, 0.68, 16.186], [6.547, 8.8, 9.976], [9.004, 10.109, 11.086], [10.009, 3.853, 5.59], [5.543, 4.683, 7.992], [2.108, 8.335, 14.618], [7.427, 7.722, 15.537], [8.498, 8.986, 15.404], [2.523, 3.792, 14.155], [2.41, 9.797, 14.036], [2.164, 1.002, 7.982], [6.817, 7.208, 10.176], [2.068, 5.464, 8.405], [2.637, 9.76, 12.437], [6.281, 0.937, 10.555], [5.175, 9.929, 16.687], [8.352, 6.4, 7.635], [6.032, 5.204, 6.519], [10.206, 9.215, 8.776], [10.022, 3.815, 22.302], [2.516, 10.676, 21.683], [10.482, 2.269, 20.279], [7.995, 3.167, 12.443], [8.38, 9.811, 16.848], [9.267, 5.88, 13.329], [3.959, 9.076, 22.131], [10.605, 7.362, 18.236], [7.969, 5.218, 16.84], [9.466, 9.048, 18.697], [10.6, 9.159, 23.946], [6.292, 4.052, 20.744], [2.547, 2.081, 23.608], [3.728, 2.039, 21.945], [8.73, 6.172, 15.21], [5.686, 6.112, 21.095], [6.564, 3.96, 17.524], [4.776, 3.858, 22.098], [9.333, 1.896, 22.097], [1.266, 0.49, 20.03], [0.653, 9.071, 19.959], [7.457, 5.232, 22.842], [6.637, 0.516, 20.863], [2.637, 3.778, 18.147], [10.413, 7.509, 22.06], [7.859, 8.222, 23.873], [6.584, 7.096, 22.921], [7.678, 1.212, 19.028], [10.527, 10.65, 21.806], [2.151, 4.031, 21.808], [2.628, 9.127, 23.762], [7.488, 2.508, 21.406], [5.2, 7.179, 18.737], [1.273, 7.402, 23.521], [2.37, 7.291, 21.823], [2.548, 2.248, 20.174], [6.644, 7.833, 19.932], [2.825, 5.604, 19.927], [2.539, 5.506, 23.831], [3.712, 2.066, 18.392], [10.25, 10.912, 18.65], [6.308, 0.713, 14.978], [6.764, 0.679, 17.27], [5.186, 4.252, 19.001], [9.366, 5.719, 22.062], [8.148, 7.368, 18.656], [9.425, 2.147, 18.187], [2.547, 7.628, 18.164], [1.61, 7.345, 19.91], [3.67, 5.652, 22.122], [1.159, 3.864, 23.502], [5.952, 9.761, 19.124], [9.029, 9.019, 22.468], [10.542, 1.899, 23.79], [4.173, 8.917, 18.223], [10.562, 5.633, 20.223], [5.218, 5.035, 16.477], [8.026, 10.812, 22.466], [1.421, 3.976, 19.814], [10.563, 5.69, 23.843], [8.323, 9.436, 20.3], [6.043, 8.867, 21.684], [8.064, 7.245, 21.43], [3.004, 10.703, 18.768], [4.588, 7.242, 23.183], [4.954, 0.5, 22.369], [5.448, 8.648, 14.198], [3.552, 8.615, 20.25], [9.354, 5.681, 18.271], [5.171, 1.944, 20.211], [7.822, 4.434, 19.277], [1.334, 10.749, 23.396], [5.365, 2.191, 17.241], [1.325, 3.844, 16.151], [3.003, 7.432, 11.09], [5.356, 6.782, 15.027], [3.845, 5.783, 17.855], [10.349, 5.734, 16.326], [7.52, 1.014, 12.758], [10.465, 3.906, 18.26], [1.321, 7.538, 16.323], [9.285, 8.225, 12.451], [10.597, 1.742, 16.523], [5.067, 2.022, 12.52], [7.665, 4.991, 12.55], [7.883, 2.43, 16.869], [1.238, 9.684, 16.83], [4.213, 2.32, 14.559], [2.641, 1.632, 16.544], [2.386, 5.816, 16.433], [4.314, 7.555, 16.517], [3.782, 10.545, 14.566]]}, "run_times": ["melt and quench of 2 cells with the learned potential PET-MAD, 64 runs (164 atoms): 1,963 to 5,732 s each on 4 vCPUs (AMD EPYC, Intel Xeon).", "r²SCAN relaxation, 127 runs (164 atoms): 104 to 916 s each on 16 vCPUs (AMD EPYC, Intel Xeon).", "HSE06 single point, 4 runs (164 atoms): 477 to 692 s each on 16 vCPUs (AMD EPYC, Intel Xeon)."]}